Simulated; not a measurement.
{"material": "amorphous Zn₀.₈Hf₀.₂O₁.₂ on GaN", "family": "amorphous insulators on GaN and silicon carbide", "design": {"channel": "GaN", "host": "Zn", "guest": "Hf", "share": 0.2, "nitrogen": 0}, "what": "one cell of amorphous Zn₀.₈Hf₀.₂O₁.₂", "formula": "Hf12Zn48O72", "method": "Quenched from the melt with the learned potential PET-MAD, which also gave the vibrations, and relaxed with its cell in r²SCAN (our DFT code). The gap with vibrations is from one snapshot, so its difference from the gap at rest is noisy. A gap is at Γ. It passes over one filled level for every 20 anions, and up to as many empty ones that are spread over fewer than ten atoms. The optical permittivity is from r²SCAN in VASP.", "check_against_measurements": {"summary": "Barriers for holes were compared with 18 photoemission values from three groups, mostly of simple oxides on GaN. A change of insulator within one group's values was 0.63 eV off, against 1.03 eV for predicting no change, but among the metal oxides alone it was hardly better than predicting no change. Barriers for electrons failed the same check (1.6 eV off, no better than no change), and oxynitrides, the interface's own dipole and the other properties are unchecked.", "properties": {"barrier for holes": {"bar": "missed, with an error in a change of 0.63 eV, where 0.5 was allowed and predicting no change gives 1.03", "least_change_taken_as_resolved": "0.65 eV"}}, "failed": {"barrier for electrons": "an error in a change of 1.63 eV, against a bar of 0.50 and 1.60 for predicting no change"}}, "known_limit": "Against 12 measured cases on GaN and SiC, ten of this method's conduction edges were within about 0.8 eV, as often high as low. MgO's was about 3 eV too low, and that of an oxide of Al and Ti 1.5 eV too high. So a change in the barrier for electrons between insulators was no better than predicting none.", "caveats": ["By our own rule, a cell is partly crystallised if its cations' strongest Bragg peak is over half a perfect crystal's. Glassy ones have 0.15 to 0.4 of it, and some lie between.", "The hybrid's gaps of these glasses can miss those of real films by about 2 eV either way. Silica's is 9.9 eV against a measured 8.9 (Afanas'ev and Stesmans, 2000), and MgO's barriers on GaN are 2.3 eV for holes and 0.1 for electrons, against a measured 1.2 and 2.8 (Supardan and colleagues, 2019)."], "quench_ps": 15.3, "partly_crystallised": false, "density_g_cm3": 6.269, "optical_permittivity_zz": 3.885, "gap_ev": {"r2scan": 2.248, "hse06": 3.472, "dielectric_dependent_pbe0": 4.273, "dielectric_dependent_pbe0_with_vibrations": 4.041}, "cations": {"Hf": {"anions_around": 5.833, "median_bond_angstrom": 2.069}, "Zn": {"anions_around": 3.896, "median_bond_angstrom": 1.97}}, "largest_force_left_ev_angstrom": 0.034, "structure_from_learned_potential": {"lattice_angstrom": [[11.948, 0.0, 0.0], [0.0, 11.948, 0.0], [0.0, 0.0, 11.948]], "sites_fractional": [["Zn", 0.2032, 0.8077, 0.165], ["O", 0.4978, 0.737, 0.956], ["Hf", 0.3756, 0.8559, 0.9384], ["O", 0.6379, 0.8029, 0.169], ["O", 0.6311, 0.1549, 0.5275], ["O", 0.9019, 0.5982, 0.126], ["Zn", 0.9433, 0.2529, 0.6488], ["O", 0.2005, 0.9037, 0.2993], ["O", 0.28, 0.5724, 0.549], ["Hf", 0.1357, 0.0734, 0.2601], ["Zn", 0.8217, 0.9795, 0.9111], ["O", 0.7865, 0.3452, 0.9044], ["Zn", 0.7599, 0.3997, 0.7512], ["Zn", 0.2217, 0.2856, 0.1148], ["Zn", 0.8185, 0.5132, 0.9444], ["Zn", 0.2133, 0.4786, 0.2893], ["Hf", 0.0343, 0.5249, 0.8084], ["O", 0.1354, 0.6226, 0.3229], ["O", 0.7042, 0.6224, 0.964], ["Zn", 0.4277, 0.1374, 0.7774], ["O", 0.8188, 0.9487, 0.2088], ["Zn", 0.4068, 0.139, 0.2917], ["Hf", 0.5709, 0.6207, 0.8563], ["Hf", 0.1842, 0.2833, 0.8045], ["Hf", 0.1139, 0.5981, 0.4933], ["O", 0.0454, 0.2132, 0.2688], ["O", 0.5405, 0.0372, 0.295], ["Zn", 0.7135, 0.2993, 0.0456], ["O", 0.0443, 0.7862, 0.148], ["O", 0.4514, 0.9663, 0.0384], ["O", 0.7758, 0.9461, 0.4408], ["Zn", 0.2812, 0.1583, 0.5508], ["O", 0.5189, 0.6239, 0.4294], ["O", 0.9083, 0.7607, 0.3515], ["Zn", 0.001, 0.46, 0.128], ["O", 0.1689, 0.1312, 0.4395], ["O", 0.2815, 0.7366, 0.8028], ["O", 0.4395, 0.3908, 0.5535], ["O", 0.7109, 0.6518, 0.554], ["Zn", 0.6124, 0.9964, 0.4485], ["Zn", 0.7715, 0.2576, 0.4823], ["Zn", 0.5759, 0.0588, 0.9789], ["Zn", 0.6449, 0.1528, 0.2314], ["O", 0.2157, 0.2784, 0.6398], ["O", 0.0821, 0.8948, 0.7465], ["Zn", 0.9597, 0.711, 0.0207], ["Zn", 0.5045, 0.9221, 0.1846], ["Zn", 0.4184, 0.9312, 0.6225], ["O", 0.6234, 0.4793, 0.7699], ["O", 0.6518, 0.4173, 0.1416], ["O", 0.3744, 0.8091, 0.5311], ["O", 0.7752, 0.1859, 0.3261], ["O", 0.0747, 0.0251, 0.1119], ["O", 0.9218, 0.1035, 0.8946], ["Zn", 0.3174, 0.8377, 0.388], ["Zn", 0.8329, 0.9414, 0.5939], ["Zn", 0.8589, 0.6943, 0.4935], ["O", 0.3703, 0.439, 0.3162], ["O", 0.0802, 0.6082, 0.6692], ["O", 0.4493, 0.612, 0.7186], ["O", 0.8816, 0.7877, 0.6284], ["Zn", 0.5822, 0.7559, 0.5315], ["O", 0.2868, 0.7492, 0.0461], ["Zn", 0.2202, 0.9847, 0.7576], ["O", 0.6542, 0.7441, 0.7678], ["Zn", 0.9496, 0.9208, 0.1175], ["Zn", 0.9967, 0.6608, 0.2471], ["Zn", 0.9199, 0.4293, 0.415], ["O", 0.9492, 0.5623, 0.4857], ["Zn", 0.3989, 0.6359, 0.0545], ["Zn", 0.9952, 0.0339, 0.7662], ["O", 0.8673, 0.8433, 0.9922], ["O", 0.151, 0.4239, 0.4438], ["Hf", 0.5322, 0.2762, 0.4625], ["O", 0.8626, 0.5398, 0.7721], ["O", 0.7109, 0.6363, 0.3001], ["O", 0.1495, 0.4198, 0.1595], ["O", 0.941, 0.2861, 0.4877], ["O", 0.3515, 0.2598, 0.8411], ["O", 0.8907, 0.4235, 0.2609], ["O", 0.5301, 0.2703, 0.2937], ["O", 0.4299, 0.5265, 0.9302], ["Zn", 0.1426, 0.7935, 0.8693], ["O", 0.9421, 0.0794, 0.6207], ["Zn", 0.3317, 0.7023, 0.6449], ["Zn", 0.5142, 0.4771, 0.6589], ["Zn", 0.7872, 0.6674, 0.7035], ["Zn", 0.6916, 0.1419, 0.6936], ["O", 0.6245, 0.1713, 0.0752], ["O", 0.2738, 0.1533, 0.2072], ["O", 0.666, 0.3887, 0.4604], ["O", 0.4099, 0.8024, 0.2586], ["O", 0.1128, 0.7678, 0.5038], ["Hf", 0.4882, 0.4047, 0.1946], ["Zn", 0.4014, 0.3723, 0.9359], ["O", 0.5798, 0.9128, 0.5964], ["Hf", 0.9441, 0.2719, 0.941], ["O", 0.7623, 0.9926, 0.7314], ["O", 0.1988, 0.4586, 0.8223], ["Hf", 0.7583, 0.8265, 0.3032], ["O", 0.6085, 0.8248, 0.3832], ["O", 0.5754, 0.0967, 0.804], ["O", 0.1366, 0.1195, 0.8004], ["Hf", 0.5406, 0.6985, 0.2755], ["Zn", 0.8946, 0.261, 0.2405], ["O", 0.9746, 0.4483, 0.9626], ["O", 0.2241, 0.9402, 0.9199], ["Zn", 0.7674, 0.5197, 0.1966], ["O", 0.8734, 0.2548, 0.085], ["O", 0.3336, 0.0579, 0.6691], ["Zn", 0.0411, 0.7725, 0.6525], ["O", 0.0493, 0.6663, 0.8967], ["O", 0.4483, 0.9045, 0.7921], ["Zn", 0.7069, 0.7838, 0.019], ["Zn", 0.1289, 0.0741, 0.9688], ["Zn", 0.8546, 0.048, 0.3355], ["Zn", 0.0388, 0.0734, 0.5037], ["Zn", 0.3089, 0.5782, 0.8248], ["O", 0.4043, 0.1693, 0.4534], ["Zn", 0.0935, 0.2799, 0.4081], ["O", 0.7801, 0.2711, 0.6592], ["Zn", 0.0548, 0.8452, 0.3766], ["O", 0.4829, 0.5767, 0.1745], ["O", 0.3849, 0.3383, 0.0884], ["Zn", 0.3969, 0.5277, 0.4443], ["Hf", 0.6173, 0.9083, 0.7706], ["O", 0.0129, 0.3311, 0.7747], ["O", 0.005, 0.9989, 0.363], ["O", 0.1226, 0.2479, 0.9764], ["Zn", 0.6735, 0.5444, 0.4388], ["O", 0.6683, 0.9272, 0.935], ["Zn", 0.2637, 0.408, 0.5691]]}, "structure_after_r2scan": {"lattice_angstrom": [[12.053, 0.087, -0.024], [0.087, 11.762, -0.001], [-0.024, -0.001, 12.018]], "sites_fractional": [["Zn", 0.2003, 0.8045, 0.1633], ["O", 0.4957, 0.7361, 0.9547], ["Hf", 0.3763, 0.8592, 0.9393], ["O", 0.6376, 0.8041, 0.1695], ["O", 0.6332, 0.1537, 0.5288], ["O", 0.8981, 0.5983, 0.1232], ["Zn", 0.9448, 0.2538, 0.649], ["O", 0.198, 0.8994, 0.2983], ["O", 0.2805, 0.5742, 0.5483], ["Hf", 0.1355, 0.0718, 0.2601], ["Zn", 0.819, 0.9784, 0.9074], ["O", 0.789, 0.3475, 0.905], ["Zn", 0.763, 0.4018, 0.7514], ["Zn", 0.2227, 0.2858, 0.1138], ["Zn", 0.8215, 0.5159, 0.9444], ["Zn", 0.2138, 0.4802, 0.2888], ["Hf", 0.0347, 0.5248, 0.8082], ["O", 0.1313, 0.6247, 0.3246], ["O", 0.7032, 0.6227, 0.9625], ["Zn", 0.4245, 0.1259, 0.7783], ["O", 0.8186, 0.9484, 0.2097], ["Zn", 0.4065, 0.1402, 0.2928], ["Hf", 0.5709, 0.619, 0.8558], ["Hf", 0.1851, 0.2815, 0.8038], ["Hf", 0.1141, 0.5975, 0.4947], ["O", 0.0454, 0.2147, 0.2689], ["O", 0.5423, 0.04, 0.2943], ["Zn", 0.7153, 0.3009, 0.0433], ["O", 0.0432, 0.7833, 0.147], ["O", 0.4513, 0.9704, 0.0383], ["O", 0.7757, 0.9455, 0.4408], ["Zn", 0.2814, 0.1581, 0.5485], ["O", 0.5204, 0.6238, 0.4283], ["O", 0.907, 0.7579, 0.3514], ["Zn", 0.0014, 0.4591, 0.1271], ["O", 0.1691, 0.1284, 0.4395], ["O", 0.2835, 0.7395, 0.8022], ["O", 0.4393, 0.3903, 0.5536], ["O", 0.7133, 0.6517, 0.5531], ["Zn", 0.612, 0.9967, 0.4486], ["Zn", 0.7733, 0.2565, 0.4838], ["Zn", 0.5761, 0.0614, 0.9793], ["Zn", 0.6457, 0.1555, 0.2317], ["O", 0.2179, 0.2789, 0.641], ["O", 0.0814, 0.8926, 0.7501], ["Zn", 0.96, 0.7105, 0.0194], ["Zn", 0.5057, 0.9259, 0.1834], ["Zn", 0.4183, 0.931, 0.621], ["O", 0.622, 0.4746, 0.771], ["O", 0.6508, 0.4173, 0.1431], ["O", 0.3733, 0.8093, 0.5293], ["O", 0.7757, 0.1879, 0.326], ["O", 0.0742, 0.024, 0.1124], ["O", 0.9171, 0.1035, 0.8922], ["Zn", 0.3179, 0.8392, 0.3867], ["Zn", 0.8329, 0.9428, 0.5931], ["Zn", 0.8603, 0.694, 0.4945], ["O", 0.3709, 0.4428, 0.3141], ["O", 0.0825, 0.6058, 0.6697], ["O", 0.4493, 0.6129, 0.7182], ["O", 0.8816, 0.7871, 0.6296], ["Zn", 0.5833, 0.7555, 0.5304], ["O", 0.2863, 0.7502, 0.0444], ["Zn", 0.2167, 0.9831, 0.7556], ["O", 0.6513, 0.7434, 0.7668], ["Zn", 0.9481, 0.9221, 0.1183], ["Zn", 0.9931, 0.6582, 0.2457], ["Zn", 0.9199, 0.4291, 0.414], ["O", 0.9518, 0.5595, 0.4906], ["Zn", 0.3991, 0.6345, 0.052], ["Zn", 0.9929, 0.0335, 0.7665], ["O", 0.8659, 0.8444, 0.9934], ["O", 0.1561, 0.4228, 0.4436], ["Hf", 0.5324, 0.2746, 0.464], ["O", 0.8632, 0.5416, 0.773], ["O", 0.7109, 0.6364, 0.3005], ["O", 0.1498, 0.4224, 0.1593], ["O", 0.9426, 0.284, 0.488], ["O", 0.3481, 0.2504, 0.8462], ["O", 0.8919, 0.4261, 0.2612], ["O", 0.5292, 0.2722, 0.2959], ["O", 0.4306, 0.523, 0.9282], ["Zn", 0.1456, 0.7925, 0.8726], ["O", 0.9428, 0.076, 0.619], ["Zn", 0.3307, 0.7046, 0.6449], ["Zn", 0.5145, 0.4762, 0.6593], ["Zn", 0.7865, 0.67, 0.7031], ["Zn", 0.6917, 0.1454, 0.6947], ["O", 0.6255, 0.1739, 0.0757], ["O", 0.2726, 0.1522, 0.2104], ["O", 0.6644, 0.3866, 0.4614], ["O", 0.4117, 0.8072, 0.2589], ["O", 0.1104, 0.7694, 0.5061], ["Hf", 0.4872, 0.4048, 0.1932], ["Zn", 0.4021, 0.3664, 0.9358], ["O", 0.5778, 0.913, 0.5972], ["Hf", 0.9449, 0.2703, 0.9415], ["O", 0.7611, 0.9916, 0.7309], ["O", 0.1989, 0.4582, 0.8248], ["Hf", 0.7577, 0.8262, 0.3039], ["O", 0.6088, 0.8266, 0.3836], ["O", 0.5765, 0.1012, 0.8022], ["O", 0.1315, 0.1192, 0.7981], ["Hf", 0.5411, 0.7003, 0.2752], ["Zn", 0.8942, 0.2603, 0.2404], ["O", 0.9767, 0.4489, 0.9627], ["O", 0.2246, 0.9423, 0.9198], ["Zn", 0.7665, 0.5197, 0.1951], ["O", 0.8758, 0.2553, 0.085], ["O", 0.3279, 0.0549, 0.6675], ["Zn", 0.0402, 0.7721, 0.6543], ["O", 0.0502, 0.6673, 0.8969], ["O", 0.4481, 0.9141, 0.7953], ["Zn", 0.7074, 0.7848, 0.0208], ["Zn", 0.1322, 0.0735, 0.9709], ["Zn", 0.855, 0.0473, 0.3371], ["Zn", 0.0396, 0.0725, 0.5031], ["Zn", 0.3097, 0.5773, 0.8243], ["O", 0.4065, 0.1658, 0.4547], ["Zn", 0.0944, 0.2804, 0.4074], ["O", 0.783, 0.2717, 0.6583], ["Zn", 0.0541, 0.8415, 0.3749], ["O", 0.4827, 0.5788, 0.1744], ["O", 0.3838, 0.3369, 0.0891], ["Zn", 0.3965, 0.5314, 0.4432], ["Hf", 0.6162, 0.9114, 0.7695], ["O", 0.0133, 0.332, 0.7749], ["O", 0.0051, 0.9988, 0.3626], ["O", 0.1223, 0.246, 0.9771], ["Zn", 0.6743, 0.5436, 0.4386], ["O", 0.667, 0.9271, 0.9334], ["Zn", 0.2678, 0.4078, 0.569]]}, "run_times": ["r²SCAN and HSE06 on the channel's crystal in our DFT code (4 atoms): 11 s on 16 vCPUs (Intel Xeon).", "melt, quench and vibrations of the glass with PET-MAD, 6 runs (132 atoms): 2,299 to 7,343 s each on 4 vCPUs (AMD EPYC).", "r²SCAN relaxation of the glass in our DFT code, 6 runs (132 atoms): 140 to 523 s each on 16 vCPUs (AMD EPYC, Intel Xeon).", "levels of the glass in our DFT code, once with HSE06 and twice with dielectric-dependent PBE0, 6 runs (132 atoms): 691 to 1,113 s each on 16 vCPUs (AMD EPYC, Intel Xeon).", "melt and quench of the insulator on the channel with PET-MAD, 10 runs (309 atoms): 831 to 2,383 s each on 16 vCPUs (AMD EPYC, Intel Xeon).", "r²SCAN relaxation of the stack in our DFT code, 10 runs (399 atoms): 593 to 1,968 s each on 16 vCPUs (AMD EPYC, Intel Xeon)."]}